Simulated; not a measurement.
{"formula": "Ca3MoO6", "space_group": "R-3", "property": "Seebeck coefficient against doping and temperature", "of": {"carriers": "electrons"}, "method": {"name": "Boltzmann equation at a constant relaxation time, on HSE06's bands with spin–orbit coupling, as our own script fitted them to its levels and r²SCAN's", "program": "The DFT code and BoltzTraP2 26.3.1"}, "notes": ["BoltzTraP2 interpolated the bands from 100 k-points that symmetry leaves distinct, and misses further points near the edges by about 2 meV.", "Each mass is that of one parabolic band with as many electrons and the same conductivity or Seebeck coefficient.", "The values without an axis are for grains of all orientations side by side.", "While one sign of carrier conducts, the coefficient depends on how the relaxation time changes with energy, and not on its length. The second set of values has scattering in proportion to the density of states, which in doped crystals missed measurements by more, nearly always falling short, and sometimes had the wrong sign.", "Doping only moves the Fermi level in the static crystal's bands, which is crude at 10²¹ per cm³. Phonon drag and polarons are left out, and whether the crystal can be so doped or so heated isn't calculated.", "The remaining notes are on the crystal's structure and ground state.", "The gap in r²SCAN is typically 20 to 30% too narrow, by our tests."], "caution": "Some of these results are doubtful; see the notes after them.", "structure": {"cell": {"a": 9.346, "c": 10.939}, "sites": [["Ca", "18f", 0.0422, 0.2699, 0.2047], ["Mo", "3a", 0, 0, 0], ["Mo", "3b", 0, 0, 0.5], ["O", "18f", 0.0264, 0.1776, 0.8962], ["O", "18f", 0.027, 0.1851, 0.4037]], "relaxed_in": "r²SCAN", "starting_structure": "a calculated one from the Alexandria database"}, "values": {"net_doping_per_cm3": [1e+18, 1e+19, 1e+20, 1e+21], "seebeck_coefficient_microvolt_per_K": {"300 K": [-680, -482, -286, -105], "600 K": [-752, -554, -356, -161], "900 K": [-795, -597, -398, -202]}, "seebeck_coefficient_with_scattering_by_density_of_states_microvolt_per_K": {"300 K": [-619, -421, -227, -53], "600 K": [-703, -505, -307, -113], "900 K": [-752, -553, -355, -158]}, "seebeck_coefficient_by_axis_microvolt_per_K": {"a": {"300 K": [-677, -479, -283, -101], "600 K": [-749, -551, -353, -158], "900 K": [-794, -596, -398, -202]}, "c": {"300 K": [-688, -490, -294, -113], "600 K": [-758, -559, -361, -165], "900 K": [-796, -598, -400, -202]}}, "conductivity_over_relaxation_time_1e18_per_ohm_m_s": {"300 K": [0.011, 0.11, 1.1, 8.8], "600 K": [0.0065, 0.065, 0.64, 5.4], "900 K": [0.0041, 0.041, 0.4, 3.5]}, "conductivity_over_relaxation_time_by_axis_1e18_per_ohm_m_s": {"a": {"300 K": [0.012, 0.12, 1.2, 9.1], "600 K": [0.0067, 0.067, 0.66, 5.5], "900 K": [0.0042, 0.042, 0.41, 3.6]}, "c": {"300 K": [0.01, 0.1, 0.98, 8.3], "600 K": [0.0061, 0.061, 0.6, 5.2], "900 K": [0.0039, 0.039, 0.38, 3.4]}}, "fermi_level_above_the_conduction_band_bottom_eV": {"300 K": [-0.15, -0.08, -0.02, 0.06], "600 K": [-0.36, -0.24, -0.12, 0.01], "900 K": [-0.59, -0.42, -0.24, -0.05]}, "conductivity_mass_in_electron_masses": {"300 K": [2.5, 2.5, 2.6, 3.2], "600 K": [4.3, 4.3, 4.4, 5.3], "900 K": [6.9, 6.9, 7.0, 8.0]}, "seebeck_mass_in_electron_masses": {"300 K": [4.3, 4.3, 4.2, 3.8], "600 K": [3.7, 3.7, 3.7, 3.4], "900 K": [3.4, 3.4, 3.4, 3.3]}, "highest_power_factor_over_relaxation_time_1e10_W_per_m_K2_s": {"300 K": 12, "600 K": 14, "900 K": 14}, "doping_at_that_power_factor_per_cm3": {"300 K": 4e+20, "600 K": 7e+20, "900 K": 1e+21}, "seebeck_coefficient_at_that_power_factor_microvolt_per_K": {"300 K": -174, "600 K": -192, "900 K": -202}, "gap_of_these_bands_eV": 4.01}, "ground_state": {"method": "r²SCAN", "program": "dft", "energy_above_hull_meV_per_atom": 0, "magnetic_order": "none"}, "notes_on_the_results": {"notes": ["The bands are r²SCAN's, corrected by a fit to HSE06's own levels at 36 k-points. Near the edges the fit misses a point that is left out of it by about 1 meV, on average.", "The bands have a gap of 4.01 eV, against a gap of 2.98 eV in r²SCAN with spin–orbit coupling.", "Within 0.3 eV of their bottom, the conduction bands have minima at the zone-boundary point k = (0.5, 0.5, 0) (3 valleys), at a point near k = (0, 0.15, 1.2) (2 valleys, 0.17 eV higher) and at the zone-boundary point k = (0.5, 0.5, 0) (one valley, 0.23 eV higher). Here k is in the reciprocal axes of the conventional cell. Valleys with a barrier of under 15 meV between them count as one.", "The highest power factor is sought among the dopings of 10¹⁷ to 10²¹ per cm³ that give the coefficient the carriers' own sign, and leave the Fermi level within 0.5 eV of the gap. At 900 K it is still rising at one of those limits."], "on_the_method": {"known_error": "In our only tests with gaps over 1 eV in r²SCAN, on three oxides and TiCoSb, whose gaps reach 2.2 eV, it fell short of all 14 measured coefficients, typically by a third."}}, "run_times": {"this_property": ["r²SCAN+SOC single point with band energies, 4 runs (20 atoms, 54 k-points): from 20 s (bands at 26 k-points) to 33 s (bands at 53 k-points) on 16 vCPUs (AMD EPYC), summing to 1.7 min.", "Gaussian-process model of a hybrid's correction to the bands, 3 runs: 1 s each on 4 vCPUs (AMD EPYC), summing to 3 s.", "HSE06+SOC single point with band energies, 4 runs (20 atoms, 3×3×3 k-mesh, light settings): from 85 s (bands at 6 k-points) to 1.9 min (bands at 9 k-points) on 32 vCPUs (AMD EPYC), summing to 6.8 min.", "BoltzTraP2, band interpolation and Boltzmann transport (20 atoms, 22 bands, 100 irreducible k-points): 3 s on 4 vCPUs (AMD EPYC).", "BoltzTraP2, band interpolation and search for valleys (20 atoms, 22 bands, 100 irreducible k-points): 2 s on 4 vCPUs (AMD EPYC).", "Together these used 4.1 vCPU-hours."]}}